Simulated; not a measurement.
{"formula": "MnNb2Te4", "space_group": "C2/m", "property": "band gap", "method": {"name": "HSE06, without phonons or spin–orbit coupling", "program": "dft", "known_error": "In our tests HSE06 left no gap in two magnets that are measured to have one of about 1 eV or more."}, "notes": ["The calculation keeps the crystal's symmetry, so it could miss a gap that needs orbitals or charges to order, or atoms to pair.", "The remaining notes are on the crystal's structure and ground state.", "r²SCAN can give a metal moments that are too large, or that the real one lacks, and can choose the wrong order."], "structure": {"cell": {"a": 15.19, "b": 3.771, "c": 6.789, "beta": 115.93}, "sites": [["Mn", "2a", 0, 0, 0], ["Nb", "4i", 0.2546, 0, 0.3259], ["Te", "4i", 0.1034, 0, 0.4511], ["Te", "4i", 0.3573, 0, 0.0227]], "relaxed_in": "r²SCAN", "starting_structure": "a calculated one from the Alexandria database"}, "values": {"band_gap_eV": 0.0}, "ground_state": {"method": "r²SCAN", "program": "dft", "energy_above_hull_meV_per_atom": 21, "band_gap_eV": 0.0, "band_gap_with_spin_orbit_eV": 0.0, "magnetic_order": "antiferromagnetic"}, "run_times": {"this_property": ["HSE06 single point with band energies (14 atoms, 48 k-points, bands at 11 k-points, spin-polarised): 92 s on 16 vCPUs (AMD EPYC).", "HSE06 single point with band energies (14 atoms, 48 k-points, bands at 11 k-points, spin-polarised): 59 s on 32 vCPUs (AMD EPYC).", "PBEsol+U single point, 2 runs (14 atoms, 12 k-points, spin-polarised): 12 s each on 4 vCPUs (AMD EPYC).", "PBEsol+U search for the lowest filling of the orbitals (14 atoms, 12 k-points, spin-polarised, light settings): 4.1 min on 4 vCPUs (AMD EPYC).", "Together these used 74 vCPU-minutes."]}}